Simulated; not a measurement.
{"formula": "HgAsO3", "space_group": "P-31m", "property": "lattice thermal conductivity", "of": {"temperature_K": 600}, "method": {"name": "the phonons' Boltzmann equation with three-phonon, four-phonon and isotope scattering, and wave-like tunnelling between branches, on forces from r²SCAN", "program": "The DFT code, phono3py 4.13 and FourPhonon 1.3, with our own scripts for the force constants", "known_error": "In our tests near 300 K, some in PBEsol, crystals that were too anharmonic for this method or had imaginary modes came out at 0.3 to 4 times the measured value."}, "notes": ["The crystal is taken as perfectly ordered, and any mixing of its elements on one kind of site, as in a solid solution, would usually lower the conductivity, and greatly if their masses differ widely.", "Wavevectors q are in the reciprocal axes of the conventional cell.", "The values leave out spin–orbit coupling.", "The remaining notes are on the crystal's structure and ground state.", "The gap in r²SCAN is typically 20 to 30% too narrow, by our tests."], "caution": "Some of these results are doubtful; see the notes after them.", "values": {"conductivity_W_per_m_K": null}, "structure": {"cell": {"a": 4.861, "c": 7.677}, "sites": [["Hg", "2e", 0, 0, 0.3335], ["As", "2c", "1/3", "2/3", 0], ["O", "6k", 0.3783, 0, 0.1335]], "relaxed_in": "r²SCAN", "starting_structure": "a calculated one from the Materials Project"}, "ground_state": {"method": "r²SCAN", "program": "dft", "energy_above_hull_meV_per_atom": 0, "magnetic_order": "none"}, "notes_on_the_results": {"notes": ["The conductivity isn't settled, since at 600 K the calculated widths of its phonons are on average 13.5% of their frequencies, and we trust this perturbation theory only up to 8%. Without four-phonon scattering, whose calculated rates are unsure once they are so high, the mean width would be 6.0%. The fitted force constants give no imaginary phonon.", "The solution itself came to 1.38 W/(m K), as a mean over directions. That and the figures below may be far off, and count as no values. In our tests, crystals that were too anharmonic mostly came out at 0.4 to 0.9 times their measured conductivities, but CuI at 4 times. The force constants were fitted to the forces in 96 randomly displaced supercells, with Born charges found by perturbation theory with r²SCAN.", "By direction, the solution came to 1.85 W/(m K) in the plane of a and b, and 0.43 along c.", "The heat capacity is 2.41 MJ/(m³ K). In displacements as large as classical thermal motion's, the cubic forces are 18% of the harmonic ones. The strongest bonds set that figure, which says little of a loosely held atom. Over all the modes, most of which carry little heat, the phonons' widths are on average 13.5% of their frequencies, and would be 6.0% without four-phonon scattering. Four-phonon collisions make 24% of the scattering of those that carry the heat.", "Half of the heat is carried by phonons below 266 cm⁻¹, and nine tenths below 561, in a spectrum that reaches 756. Half is carried by free paths of over 1.8 nm, in modes that hold 8.2% of the heat capacity. Half is carried by phonons that are faster than 2.6 km/s, and half by those that live longer than 0.63 ps. These medians follow whichever modes still carry the heat, so more scattering can raise them. Those figures are of the mean over directions. In the worst one, half of the heat is carried by modes that hold 0.95% of the heat capacity, and the carriers' velocities have a median component that way of 1.8 km/s, and their lifetimes a median of 0.35 ps. In the best, those are 4.8%, 2.3 km/s and 0.64 ps.", "By frequency, 34% of the heat is carried below 200 cm⁻¹, and from there, in steps of 100 cm⁻¹, the shares are 18, 30, 6, 6 and 6%, with 1% above 700. By branch, counted from the lowest at each wavevector, the first 6 carry 2, 1, 1, 1, 3 and 7%, and the other 24 together 86%.", "These are the 8 modes with the largest shares of the heat on this mesh of 847 wavevectors, each with its number of equivalent wavevectors, its frequency, speed and lifetime, and their joint share: branch 10 at q = (5/11, 0, 1/7), ×12, 255 cm⁻¹, 4.1 km/s, 1.2 ps, 0.8%; branch 10 at q = (5/11, 0, 3/7), ×12, 254 cm⁻¹, 4.3 km/s, 1.1 ps, 0.8%; branch 10 at q = (5/11, 0, 2/7), ×12, 254 cm⁻¹, 4.2 km/s, 1.1 ps, 0.8%; branch 8 at q = (2/11, 1/11, 0), ×12, 150 cm⁻¹, 4.9 km/s, 0.68 ps, 0.7%; branch 10 at q = (4/11, 0, 3/7), ×12, 218 cm⁻¹, 5.5 km/s, 0.56 ps, 0.7%; branch 8 at q = (3/11, 0, 3/7), ×12, 175 cm⁻¹, 5.6 km/s, 0.53 ps, 0.7%; branch 22 at q = (1/11, 0, 1/7), ×12, 568 cm⁻¹, 9.3 km/s, 0.22 ps, 0.7%; branch 10 at q = (4/11, 1/11, 3/7), ×12, 235 cm⁻¹, 4.5 km/s, 0.79 ps, 0.7%. The modes nearest Γ also stand for the longer waves that the mesh misses, so their shares, and those of the lowest frequencies, depend on the mesh. The four-phonon rates are sampled at random, so the lifetime and share of a mode that is scattered mostly that way can be far off.", "It would be 37% higher without four-phonon scattering, the same with one isotope of each element, and the same by relaxation times, which treat every collision as resisting the flow. Tunnelling between modes gives 27% of it, or 0.37 W/(m K), which is left out of the shares of the heat above. In grains of 100 nm, whose walls scatter every phonon, it is 1.36 W/(m K), or 99% as much. That includes 0.37 W/(m K) of tunnelling, which was calculated again with the walls' scattering added to the modes' widths. Of the heat in those grains, tunnelling aside, half is carried below 267 cm⁻¹ and nine tenths below 562, and the lowest three branches carry 3%. With tunnelling, the conductivity within such a grain is 1.82 W/(m K) along a, 1.82 along b and 0.43 along c. Tunnelling isn't calculated again for the mean values without four-phonon scattering and with one isotope of each element, but is held at 0.37 W/(m K).", "By the fitted force constants, the lowest optical mode at Γ is 30 cm⁻¹, moving the atoms mostly perpendicular to c, with 100% of its kinetic energy on Hg; and the lowest mode of the waves that double the cell, at A, is 11 cm⁻¹, moving the atoms mostly perpendicular to c, with 80% of its kinetic energy on Hg and 12% on As. Under 40 cm⁻¹ the fit can be off by tens of cm⁻¹, and can hide a weak instability. A mode can be low because its atoms are heavy, so these shares needn't show which atom is held most loosely.", "At 600 K its phonons are strongly damped. Heat then also shifts their frequencies, which is left out, and can change the value by a third or more.", "A separate calculation of its harmonic spectrum, by frozen waves, found no imaginary mode at its own wavevectors."]}, "run_times": {"this_property": ["Drawing of randomly displaced supercells: 1 s on 4 vCPUs (AMD EPYC).", "r²SCAN single point, 82 runs: from 9 s (30 atoms, 2×2×2 k-mesh) to 44 s (50 atoms, 6 k-points) on 4 vCPUs (Intel Xeon), summing to 37 min.", "r²SCAN single point, 18 runs (50 atoms): from 8 s to 16 s (both of those: 8 k-points) on 16 vCPUs (Intel Xeon), summing to 3.2 min.", "r²SCAN DFPT permittivity and Born charges with their ground state (10 atoms, 144 k-points, 320-point k-mesh for the density and further k-points of its own for the field's response): 55 s on 4 vCPUs (AMD EPYC 9R45).", "phono3py and FourPhonon, phonon Boltzmann transport with three-phonon scattering and randomly sampled four-phonon processes, after a fit of force constants to given forces (10 atoms, 847 three-phonon q-points): 2.6 min on 16 vCPUs (AMD EPYC).", "Together these used 4.1 vCPU-hours."]}}